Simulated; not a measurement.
{"formula": "NiGaTe", "space_group": "R-3m", "property": "one free layer's structure and bands, and the energy to peel it off the crystal", "method": {"name": "r²SCAN+rVV10", "program": "dft", "known_error": "In our tests its exfoliation energies lay within the wide scatter of measurements for three crystals and 35% under the one measurement for a fourth, and of gapless layers only graphene has been compared, whose work function it put 0.3 eV too low."}, "notes": ["The layer's values leave out spin–orbit coupling.", "The shortest contact between the crystal's layers is Te–Te.", "The layer was relaxed with about 14 Å of vacuum between its images, keeping its symmetry, and wasn't tested for distortions or unstable vibrations. Its cell is converged to about 0.3% by its stress, with any steps made between relaxations in fixed cells.", "The space group and the ground state are the bulk crystal's, as are the sizes of the errors in the later notes, though their warnings about the method hold for the layer too."], "values": {"exfoliation_energy_meV_per_Å2": 32.4, "exfoliation_energy_meV_per_atom": 74, "layer_band_gap_eV": 0.0, "layer_states_at_fermi_level_per_eV_per_atom": 0.37, "layer_work_function_eV": 4.71, "layer_magnetic_order": "none", "layer_thickness_between_outermost_nuclei_Å": 5.55, "layer_strain_when_freed_percent": -0.6, "layer_spacing_in_the_crystal_Å": 8.46, "shortest_contact_between_layers_Å": 3.75}, "structure": {"free_layer": {"layer_group_in_its_standard_setting": "p-3m1", "cell": {"a": 3.938, "b": 3.938, "gamma": 120.0}, "columns": ["element", "x", "y", "height_Å"], "atoms": [["Ni", 0.6667, 0.3333, -1.661], ["Ni", 0.3333, 0.6667, 1.661], ["Ga", 0.3333, 0.6667, -0.756], ["Ga", 0.6667, 0.3333, 0.756], ["Te", 0.0, 0.0, -2.775], ["Te", 0.0, 0.0, 2.775]], "relaxed_in": "r²SCAN+rVV10"}, "bulk_crystal": {"cell": {"a": 3.963, "c": 25.367}, "sites": [["Ni", "6c", 0, 0, 0.1012], ["Ga", "6c", 0, 0, 0.1963], ["Te", "6c", 0, 0, 0.3919]], "relaxed_in": "r²SCAN+rVV10", "starting_structure": "a calculated one from the Alexandria database"}}, "ground_state": {"method": "r²SCAN+rVV10", "program": "dft", "energy_above_hull_meV_per_atom": 35, "magnetic_order": "none"}, "run_times": {"this_property": ["r²SCAN+rVV10 single point, 5 runs (6 atoms, 1,568 k-points): 16 to 24 s each on 16 vCPUs (AMD EPYC), summing to 96 s.", "r²SCAN+rVV10 single point, 4 runs (6 atoms, 196 k-points, cell with vacuum): from 12 s to 24 s (spin-polarised) on 4 vCPUs (AMD EPYC), summing to 71 s.", "r²SCAN+rVV10 relaxation in a fixed cell, 3 runs (6 atoms, 196 k-points, cell with vacuum, 4 steps): 7 to 11 s each on 16 vCPUs (AMD EPYC), summing to 27 s.", "r²SCAN+rVV10 single point with band energies (6 atoms, 196 k-points, bands at 115 k-points, cell with vacuum): 7 s on 16 vCPUs (AMD EPYC).", "Together these used 39 vCPU-minutes."]}}